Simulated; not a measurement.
{"formula": "CsTl2F7", "space_group": "Cmmm", "property": "elastic stiffness", "method": {"name": "r²SCAN, from the stresses under strains of about 1% with the atoms relaxed, at 0 K", "program": "dft", "known_error": "In our tests of r²SCAN on semiconductors and insulators without moments, the bulk modulus was typically 6% from the measured one (167 crystals), and the shear modulus 4%, mostly too high (57)."}, "notes": ["The constants are the independent ones, in Voigt's notation, with x along a and y in the plane of a and b.", "The first three moduli are a polycrystal's, as Hill's means of Reuss's and Voigt's bounds, and they give the sound speeds and the Debye temperature. The hydrostatic bulk modulus is a single crystal's, in the limit of zero pressure. The minimum conductivity is Cahill's estimate of what vibrations alone would carry in the same solid fully disordered, at high temperature, and isn't the crystal's.", "An elastically stable crystal can still have unstable vibrations.", "The values leave out spin–orbit coupling.", "The remaining notes are on the crystal's structure and ground state.", "The gap of a halide in r²SCAN is typically 25 to 35% too narrow, by our tests."], "structure": {"cell": {"a": 6.855, "b": 11.577, "c": 4.383}, "sites": [["Cs", "2a", 0, 0, 0], ["Tl", "4j", 0, 0.3088, 0.5], ["F", "2c", 0.5, 0, 0.5], ["F", "4i", 0, 0.2956, 0], ["F", "8q", 0.1891, 0.1465, 0.5]], "relaxed_in": "r²SCAN", "starting_structure": "a calculated one from the Alexandria database"}, "values": {"bulk_modulus_GPa": 64.5, "shear_modulus_GPa": 25.1, "young_modulus_GPa": 66.6, "poisson_ratio": 0.33, "elastically_stable": true, "elastic_constants_GPa": {"C11": 143, "C12": 46.8, "C13": 29.1, "C22": 81.6, "C23": 32.7, "C33": 158, "C44": 20.8, "C55": 12.2, "C66": 19.5}, "density_g_per_cm3": 6.44, "hydrostatic_bulk_modulus_GPa": 62.4, "bulk_modulus_bounds_GPa": [62.4, 66.6], "shear_modulus_bounds_GPa": [21.4, 28.8], "universal_anisotropy_index": 1.8, "bulk_over_shear_modulus": 2.58, "young_moduli_along_x_y_z_GPa": [116, 62.8, 144], "linear_compressibilities_along_x_y_z_per_TPa": [3.32, 8.78, 3.91], "longitudinal_sound_speed_km_per_s": 3.9, "transverse_sound_speed_km_per_s": 1.97, "mean_sound_speed_km_per_s": 2.21, "debye_temperature_K": 254, "minimum_lattice_thermal_conductivity_W_per_m_K": 0.65}, "ground_state": {"method": "r²SCAN", "program": "dft", "energy_above_hull_meV_per_atom": 0, "magnetic_order": "none"}, "run_times": {"this_property": ["r²SCAN relaxation in a fixed cell for the elastic constants, 6 runs (10 atoms, 120 k-points): from 5 s to 16 s (both of those: 4 steps) on 16 vCPUs, summing to 50 s.", "r²SCAN relaxation in a fixed cell for the elastic constants (10 atoms, 120 k-points, 1 step): 9 s on 4 vCPUs (Intel Xeon).", "Together these used 14 vCPU-minutes."]}}